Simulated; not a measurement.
{"material": "amorphous Al₅₈B₂₃Si₁₉ oxide", "family": "silicate glasses and oxynitrides", "design": {"base": "Al", "second": "B", "second_percent": 23, "third": "Si", "third_percent": 19, "fourth": null, "fourth_percent": 0, "nitrogen": 0}, "nominal_atomic_percent": {"Al": 22.35, "B": 8.86, "O": 61.46, "Si": 7.32}, "method": "One cell of this glass, which learned potentials quenched from the melt and DFT then relaxed. One cell's values scatter about the glass's. Springs kept the hot anions from pairing. So fast a quench leaves more disorder than a real glass has, and the composition may really crystallise or unmix. VASP then calculated the cells in r²SCAN+rVV10 at one k-point, without spin. A cell counts as relaxed if no force is over 0.15 eV/Å. A learned potential proposes how the ions follow a strain or a field, and directions in which it slides are pinned. That can leave one cell's modulus a fifth too high. The moduli are Voigt's averages, an upper bound. Neighbours are counted within 1.32 times the cation's usual distance to its three nearest anions, and their means are over the cations. The mean bond length averages each kind of bond's median. The formation energy is from the elements' crystals and molecules, whose runs had their own cutoff and k-meshes, with no correction. The electrons' responses are plain r²SCAN's. The spectrum is of independent electrons on a finer mesh, with the empty bands raised by HSE06's shift. Tauc's line is fitted where α is 30,000 to 200,000 per cm, and no gap is given where it ends well below the cells' lowest transitions. The index is at 633 nm, from ε∞ in a finite field, with that spectrum's dispersion.", "check_against_measurements": {"summary": "Against measurements on dense films and bulk glasses of oxides and oxynitrides, this method's mean error, and its root-mean-square error in a change, were: density 1% low and 5% (45 cases); Young's modulus 18% low and 21% (29 cases); index 1% high and 3% (34 cases); dielectric constant κ 3% low and 37% (76 cases); Tauc gap 13% low and 23% (31 cases, and 1 with no value). Over amorphous materials of all sorts, they were 1% high and 2% for 50 bond lengths, and 1% high and 13% for 53 coordination numbers. No formation energy or thermal conductivity was compared.", "properties": {"density": {"bar": "met", "least_change_taken_as_resolved": "12%"}, "Young's modulus": {"bar": "missed, with an error in a change of 21% (23% among films), against a bar of 11% and 64% for predicting no change", "least_change_taken_as_resolved": "26%"}, "refractive index": {"bar": "missed, with an error in a change of 4.1% among films, against a bar of 3.5% and 19% for predicting no change", "least_change_taken_as_resolved": "7%"}, "dielectric constant κ": {"bar": "missed, with an error in a change of 37% (45% among films), against a bar of 15% and 90% for predicting no change", "least_change_taken_as_resolved": "45%"}, "Tauc gap": {"bar": "missed, with an error in a change of 23%, against a bar of 9% and 39% for predicting no change", "least_change_taken_as_resolved": "26%"}, "mean bond length": {"bar": "missed, with an error in a change of 2.7% among films, against a bar of 2% and 22% for predicting no change", "least_change_taken_as_resolved": "4%"}, "mean coordination number": {"bar": "missed, with an error in a change of 13% (15% among films), against a bar of 10% and 69% for predicting no change", "least_change_taken_as_resolved": "17%"}}}, "atoms_in_the_cell": {"Al": 21, "B": 9, "O": 59, "Si": 7}, "density_g_per_cm3": 2.711, "youngs_modulus_gpa": 109.104, "mean_coordination": 4.054, "mean_bond_length_angstrom": 1.695, "formation_energy_ev_per_atom": -2.986, "bulk_modulus_gpa": 86.544, "shear_modulus_gpa": 42.292, "failures": [], "structure_from_the_learned_potential": {"cubic_cell_side_angstrom": 10.346, "positions_angstrom": {"Al": [[3.25, 6.428, 7.249], [0.269, 2.963, 7.87], [3.22, 3.515, 9.132], [5.502, 2.786, 7.522], [0.186, 1.131, 5.177], [4.308, 2.533, 4.281], [9.147, 9.519, 2.844], [6.09, 4.519, 10.123], [4.216, 9.87, 3.202], [4.408, 9.651, 0.164], [7.062, 6.905, 9.927], [0.907, 9.658, 0.223], [8.102, 4.763, 7.796], [9.681, 10.207, 7.805], [6.787, 0.976, 4.018], [5.923, 4.569, 4.738], [6.974, 8.221, 4.301], [0.251, 5.789, 6.383], [7.768, 1.639, 8.405], [6.34, 9.793, 8.497], [1.26, 2.497, 0.435]], "B": [[2.027, 5.982, 9.747], [0.491, 7.684, 8.56], [1.248, 9.713, 2.962], [4.899, 7.017, 3.658], [3.646, 1.814, 1.508], [6.354, 2.878, 2.232], [8.759, 5.077, 4.282], [8.434, 2.804, 4.993], [4.837, 6.899, 1.208]], "O": [[8.556, 10.091, 1.315], [7.736, 1.87, 10.138], [8.342, 5.278, 2.994], [7.314, 3.24, 7.753], [6.22, 10.087, 0.058], [4.597, 9.411, 8.667], [2.788, 5.426, 8.711], [10.336, 6.247, 1.689], [9.775, 5.7, 4.874], [0.027, 7.167, 7.425], [3.005, 1.684, 5.119], [2.582, 9.549, 9.876], [6.009, 3.192, 3.508], [2.613, 7.987, 7.616], [6.026, 1.145, 7.955], [7.997, 7.168, 0.966], [6.643, 8.414, 6.03], [7.513, 6.03, 6.803], [4.952, 6.458, 7.079], [2.547, 0.214, 7.35], [4.993, 3.797, 9.014], [3.686, 6.978, 4.449], [10.198, 10.16, 6.2], [9.856, 4.498, 7.427], [2.263, 5.466, 0.639], [9.554, 1.655, 8.158], [5.081, 0.76, 4.108], [3.595, 2.497, 2.62], [8.029, 10.13, 8.274], [6.104, 6.381, 4.354], [4.096, 0.46, 1.507], [3.993, 4.437, 4.415], [1.391, 3.266, 9.166], [3.126, 2.371, 0.307], [1.112, 6.974, 9.583], [8.687, 7.804, 3.316], [0.64, 9.033, 1.894], [4.408, 8.145, 0.977], [7.545, 5.278, 9.403], [5.491, 6.207, 0.151], [6.696, 7.897, 8.53], [7.615, 1.793, 5.28], [1.117, 2.232, 6.522], [0.174, 9.019, 8.967], [6.236, 3.658, 1.205], [7.922, 4.146, 4.965], [0.607, 0.962, 0.379], [5.322, 8.45, 3.499], [0.716, 3.639, 1.605], [2.51, 9.64, 3.341], [2.087, 5.679, 5.984], [9.725, 2.615, 4.681], [4.771, 6.308, 2.404], [1.793, 5.379, 3.31], [3.53, 2.59, 7.621], [6.861, 1.532, 2.186], [5.391, 3.262, 5.857], [0.238, 0.099, 3.632], [7.679, 9.848, 3.872]], "Si": [[3.023, 9.361, 8.284], [8.854, 6.61, 2.191], [7.401, 0.688, 0.778], [2.642, 1.664, 6.642], [1.163, 5.146, 1.851], [2.883, 5.584, 4.452], [6.405, 7.171, 7.015]]}}, "structure_relaxed_by_dft": {"cubic_cell_side_angstrom": 10.339, "positions_angstrom": {"Al": [[3.243, 6.422, 7.242], [0.269, 2.967, 7.859], [3.22, 3.524, 9.128], [5.494, 2.786, 7.522], [0.186, 1.132, 5.173], [4.313, 2.542, 4.288], [9.141, 9.511, 2.846], [6.097, 4.515, 10.114], [4.219, 9.867, 3.198], [4.401, 9.636, 0.166], [7.061, 6.903, 9.92], [0.906, 9.644, 0.223], [8.1, 4.761, 7.787], [9.672, 10.203, 7.802], [6.786, 0.975, 4.016], [5.929, 4.566, 4.737], [6.972, 8.217, 4.299], [0.245, 5.797, 6.372], [7.76, 1.638, 8.392], [6.332, 9.782, 8.489], [1.257, 2.5, 0.427]], "B": [[2.026, 5.978, 9.744], [0.477, 7.676, 8.557], [1.252, 9.704, 2.965], [4.896, 7.009, 3.656], [3.646, 1.817, 1.509], [6.357, 2.879, 2.23], [8.749, 5.075, 4.275], [8.428, 2.806, 4.993], [4.824, 6.883, 1.206]], "O": [[8.556, 10.077, 1.314], [7.728, 1.864, 10.128], [8.331, 5.272, 2.981], [7.309, 3.24, 7.745], [6.213, 10.072, 0.064], [4.594, 9.402, 8.663], [2.793, 5.425, 8.707], [10.335, 6.247, 1.693], [9.765, 5.695, 4.866], [0.012, 7.163, 7.42], [3.012, 1.685, 5.116], [2.579, 9.536, 9.871], [6.007, 3.192, 3.506], [2.606, 7.981, 7.605], [6.012, 1.146, 7.956], [8.003, 7.178, 0.959], [6.627, 8.417, 6.027], [7.511, 6.029, 6.797], [4.945, 6.448, 7.074], [2.547, 0.224, 7.354], [4.995, 3.79, 9.015], [3.677, 6.979, 4.447], [10.195, 10.152, 6.2], [9.848, 4.499, 7.415], [2.268, 5.462, 0.646], [9.548, 1.658, 8.155], [5.082, 0.76, 4.108], [3.603, 2.501, 2.621], [8.02, 10.123, 8.263], [6.099, 6.373, 4.354], [4.094, 0.459, 1.506], [3.993, 4.436, 4.421], [1.389, 3.276, 9.157], [3.125, 2.377, 0.306], [1.105, 6.966, 9.577], [8.677, 7.795, 3.32], [0.64, 9.023, 1.893], [4.382, 8.124, 0.965], [7.551, 5.278, 9.396], [5.498, 6.196, 0.155], [6.686, 7.891, 8.526], [7.615, 1.784, 5.281], [1.115, 2.234, 6.512], [0.17, 9.016, 8.964], [6.237, 3.655, 1.201], [7.907, 4.145, 4.96], [0.624, 0.957, 0.378], [5.325, 8.446, 3.488], [0.7, 3.637, 1.595], [2.516, 9.636, 3.343], [2.077, 5.678, 5.986], [9.722, 2.62, 4.675], [4.758, 6.291, 2.404], [1.792, 5.364, 3.315], [3.528, 2.603, 7.615], [6.86, 1.526, 2.187], [5.392, 3.257, 5.854], [0.236, 0.097, 3.636], [7.676, 9.842, 3.867]], "Si": [[3.021, 9.353, 8.275], [8.85, 6.607, 2.187], [7.396, 0.682, 0.78], [2.642, 1.67, 6.639], [1.164, 5.14, 1.854], [2.878, 5.579, 4.457], [6.397, 7.166, 7.009]]}}, "run_times": ["melt and quench on the learned potential PET-MAD-S 1.6 (with VASP's single points, to correct its pressure), 6 runs (96 to 104 atoms): 2,556 to 7,648 s each on 4 vCPUs (AMD EPYC, Intel Xeon).", "r²SCAN+rVV10 relaxation in VASP, 6 runs (96 to 104 atoms): 166 to 381 s each on 16 vCPUs (AMD EPYC, Intel Xeon).", "r²SCAN response to a field in VASP, 4 runs (101 to 104 atoms): 878 to 1,190 s each on 16 vCPUs (AMD EPYC).", "r²SCAN+rVV10 force constants in VASP, 4 runs (101 to 104 atoms): 358 to 610 s each on 16 vCPUs (AMD EPYC).", "r²SCAN+rVV10 elastic constants in VASP, 6 runs (96 to 104 atoms): 554 to 1,369 s each on 16 vCPUs (AMD EPYC, Intel Xeon).", "HSE06 levels in VASP, 4 runs (101 to 104 atoms): 95 to 158 s each on 16 vCPUs (AMD EPYC).", "r²SCAN optical spectrum in VASP, 4 runs (101 to 104 atoms): 267 to 649 s each on 16 vCPUs (AMD EPYC, Intel Xeon)."]}